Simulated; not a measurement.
{"formula": "MnIn2Se3S", "space_group": "P1", "property": "orbital make-up of the electronic states", "method": {"name": "r²SCAN+rVV10, with Löwdin's projections of the states", "program": "our DFT code", "known_error": "In our tests on 61 crystals, our DFT code and VASP agreed within 0.05 eV on a centre and 1 point on a share nine times in ten, but another choice of orbitals often changes a share by 10 to 60% of itself, and typically moves a centre by 0.1 eV, or by 0.3 for an early metal's d and 0.7 for a metal's p."}, "notes": ["Our DFT code projects the states on free atoms' orbitals, made orthogonal by Löwdin's method, and our own script averages over energy, so counts and shares are approximate.", "A shell's centre is the mean energy of the middle 80% of its filled states, over all its element's atoms, and its marks are the means around their 10% and 90% points. Its count includes its share of the bonds, so a formally empty shell has one too.", "The shares of the highest filled and the lowest empty state are means over any states that are degenerate with them. Those within 0.3 eV can differ, since a flatter band nearby can outweigh that state.", "The rest of the states lies in shells that aren't named, such as most elements' outer s, or in no orbital, as between the atoms. Most metals' empty p shells aren't projected on, so their neighbours' counts and shares take in part of that weight.", "These states are calculated without spin–orbit coupling, which would split In 5p and Se 4p.", "The remaining notes are on the crystal's structure and ground state.", "Without a U, the gap in r²SCAN+rVV10 of a compound with moments on an open d shell can be several times too narrow.", "r²SCAN+rVV10 can choose the wrong magnetic order, or give one to a crystal that really has none."], "values": {"filled_shells": {"Mn 3d": {"electrons_per_atom": 5.3, "centre_eV": -2.56, "lower_mark_eV": -3.6, "upper_mark_eV": -0.7}, "In 5s": {"electrons_per_atom": 1.0, "centre_eV": -6.16, "lower_mark_eV": -12.8, "upper_mark_eV": -3.7}, "In 5p": {"electrons_per_atom": 1.6, "centre_eV": null, "lower_mark_eV": null, "upper_mark_eV": -1.5}, "Se 4p": {"electrons_per_atom": 4.6, "centre_eV": -2.3, "lower_mark_eV": -4.8, "upper_mark_eV": -0.6}, "S 3p": {"electrons_per_atom": 4.8, "centre_eV": -2.65, "lower_mark_eV": -5.1, "upper_mark_eV": -0.9}}, "shares_within_0.3_eV_of_the_valence_band_top_percent": {"Se 4p": 63, "Mn 3d": 18, "S 3p": 12, "In 5p": 3, "In 5s": 1, "the rest": 4}, "shares_within_0.3_eV_of_the_conduction_band_bottom_percent": {"In 5s": 35, "Se 4p": 24, "S 3p": 6, "Mn 3d": 6, "In 5p": 2, "the rest": 28}, "shares_of_the_highest_filled_state_percent": {"Se 4p": 68, "Mn 3d": 16, "S 3p": 9, "In 5p": 3, "the rest": 3}, "shares_of_the_lowest_empty_state_percent": {"In 5s": 37, "Se 4p": 23, "S 3p": 5, "Mn 3d": 2, "the rest": 33}}, "structure": {"cell": {"a": 5.716, "b": 5.747, "c": 6.998, "alpha": 65.81, "beta": 66.05, "gamma": 89.72}, "sites": [["Mn", "1a", 0, 0, 0], ["In", "1a", 0.2412, 0.7553, 0.5105], ["In", "1a", 0.4861, 0.5055, 0.0067], ["Se", "1a", 0.0746, 0.1372, 0.2755], ["Se", "1a", 0.6351, 0.6019, 0.2749], ["Se", "1a", 0.8556, 0.3611, 0.7379], ["S", "1a", 0.3727, 0.8924, 0.7531]], "relaxed_in": "r²SCAN+rVV10", "starting_structure": "a calculated one from the Open Quantum Materials Database"}, "ground_state": {"method": "r²SCAN+rVV10", "program": "our DFT code", "energy_above_hull_meV_per_atom": 24, "magnetic_order": "antiferromagnetic"}, "notes_on_the_results": {"notes": ["Part of In 5p lies far down, among the s bands, which pull its lower mark down to −12.6 eV, and can pull its centre too, which comes out at −5.34 eV, so neither is given as a value.", "Energies are from the valence-band top, and states are counted down to −12 eV, or −17 for In 5s, In 5p, Se 4p and S 3p. A shell may have gaps between its marks, so its centre is a mean and needn't be a level. Weight in a distant band can pull a mark far out, and the centre too."]}, "run_times": {"this_property": ["Our DFT code, r²SCAN+rVV10 single point with density of states (14 atoms, 60 k-points, 594-point k-mesh for the density of states, spin-polarised): 2.4 min on 16 vCPUs (AMD EPYC)."]}}